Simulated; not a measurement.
{"what": "Decomposition of Al(CH3CH(CH2)CH3)2Cl in the gas", "formula": "AlC8H18Cl", "abbreviations": {"CH3CH(CH2)CH3": "isobutyl, bound by its CH2"}, "about": "The first step by which one uncharged molecule falls into two, in the gas, which competes with atomic layer deposition. Routes of several steps, chains of radicals, reactions between molecules and those on surfaces weren't searched, and any of them can be far faster. The molecule is a precursor, a co-reactant or a possible by-product of a cycle that deposits a conductor, and may never have been made. Formulas show which atoms are joined, and no multiple bonds.", "method": {"program": "Our DFT code, in Gaussian basis sets, with all electrons and scalar relativity (X2C), but for the values that are marked as in plane waves.", "search": "The learned potential OrbMol-v2 searched each species' shapes, conformers and spins. It also ranked the breaking of every bond outside a ring, and the usual eliminations, in which an atom or group moves through a ring of up to six to another that then leaves. It sought the saddles of up to six with low products. DFT followed the loss of each ligand from a metal, and what the potential found likeliest of the rest. Retro-ene steps, those that break two bonds of a ring, and most within one alkyl group weren't searched.", "structures": "The lowest few forms of each low spin, and the saddles, were relaxed in PBE0-D3(BJ), which also gave the harmonic vibrations. That used x2c-TZVPPall on C and H, and the energies' basis on other atoms.", "energies": "Single points on those structures, each with a search for lower electronic states, in x2c-TZVPPall (quadruple zeta from K on) with added diffuse functions, and with no counterpoise correction. Open shells are unrestricted, and so is a singlet where that lowers it. Each species has the spin that is lowest in ωB97M-V, which is the main method, and a saddle has the molecule's. ωB97M(2) is a double hybrid, which can fail badly for a partly filled d shell.", "CCSD(T)": "On restricted Hartree–Fock orbitals, in x2c-TZVPPall, plus MP2's change on going to x2c-QZVPPall with added diffuse functions. Hf to Hg instead have cc-pwCVTZ-PP and cc-pwCVQZ-PP, with core potentials. The valence is correlated, with any shells just under it. It isn't extrapolated to a complete basis.", "ωB97M-V in PySCF": "A repeat in a second code, PySCF, on the same structures, in def2-TZVPPD, which has core potentials beyond Kr and otherwise no relativity.", "plane_waves": "Four functionals that are used on metals' surfaces are shown for comparison, and enter no rate. They are PAW single points on the same structures and spins, with 10 Å or more between periodic images, and cutoffs centred on 510 or 570 eV. RPBE has no dispersion, and optB88-vdW is close kin to rev-vdW-DF2, so their agreement shows little.", "thermal_terms": "An ideal gas of rigid rotors with unscaled harmonic vibrations, in one conformer. The entropy of modes under about 100 cm⁻¹ is damped by Grimme's formula. All the methods share these terms, and the spin–orbit shift.", "charges_and_bond_orders": "Intrinsic charges come from our DFT code's own form of intrinsic atomic orbitals, and bond orders are Wiberg–Mayer indices in similar orbitals.", "rates": "A channel with a saddle has transition-state theory's rate, with no tunnelling. One without is a rough ceiling, as no path was calculated: the equilibrium constant, times the rate at which its products would rejoin at every collision of hard spheres 5 Å across. That ceiling and kT/h cap every channel. A barrier to rejoining, a change of spin or the need to line up can make the real rate lower by powers of ten. Each is then slowed to 100 Pa of N2 by Lindemann and Hinshelwood's formula, with strong collisions and harmonic states. They're forward rates alone, and an error of 10 kJ/mol changes one 8-fold at 300 °C. The shared entropies' error can be tenfold too, and isn't in the spread."}, "check_against_measurements": "A check on 9 measured activation energies (of β-hydride elimination from alkyls of B, Al and Ga, and of the decay of SiH4, Si2H6 and GeH4) missed its marks, as only 5 gave a saddle in PBE0. With ωB97M-V added for such saddles, 9 of the same cases give one, and ωB97M-V is off by a mean of 10 kJ/mol (6.3%), and most on Si2H6, whose saddle lies under its products. Its changes between like molecules are 83% off, and too few are clear for a verdict. On 36 measured main-group bond enthalpies (nearly all to H, halogens or alkyls, and none of them to Ga or In), ωB97M-V is off by a mean of 10 kJ/mol (3.1%), and passes the marks that were set beforehand. Against 5 measured rates of silanes' and aluminium alkyls' eliminations at high pressure, the rates were off by a mean factor of 18.1 in ωB97M-V, 19.8 in PBE0-D3(BJ) and 86.0 in r²SCAN-D4. As free-energy barriers, in ωB97M-V, 8 differences between them of over 0.2 eV (0.68 on average) were 29% off, and 100% had the right sign. So ωB97M-V missed our pass mark (tenfold, with differences under 50% off and 85% right in sign). No transition metal's rate was checked, nor the slowing at low pressure.", "searched": {"starts_of_the_molecule": 52, "channels_ranked_by_the_learned_potential": 17, "saddles_sought": 6, "saddles_that_it_found": 5}, "channels": [{"reaction": "Al(CH3CH(CH2)CH3)2Cl → AlH(CH3CH(CH2)CH3)Cl + CH3C(CH2)CH3", "how": "H moves from C to Al through a ring of 4 atoms, and the bond between that Al and C breaks", "products_less_the_molecule": {"enthalpy_at_298_K_kJ_per_mol": {"ωB97M-V": 111.1, "PBE0-D3(BJ)": 119.3, "r²SCAN-D4": 111.1, "ωB97M(2)": 110.5, "CCSD(T)": 107.1, "ωB97M-V in PySCF": 111.5}, "agreement": "They agree on its sign, and span 12 kJ/mol, or 11% of ωB97M-V's.", "the_same_in_plane_waves": {"rev-vdW-DF2": 98.4, "r²SCAN+rVV10": 112.7, "optB88-vdW": 97.9, "RPBE": 71.8}, "PBE0-D3(BJ)_entropy_at_298_K_and_1_bar_J_per_mol_K": 179}, "saddle": {"notes": "It's the lowest of 32 tries with the learned potential, refined in PBE0-D3(BJ). Only the potential's own saddle, which lies close by, was followed downhill to both sides.", "over_the_molecule": {"enthalpy_at_298_K_kJ_per_mol": {"ωB97M-V": 112.3, "PBE0-D3(BJ)": 104.5, "r²SCAN-D4": 91.8, "ωB97M(2)": 115.9, "CCSD(T)": 116.2, "ωB97M-V in PySCF": 112.3}, "agreement": "They agree on its sign, and span 24 kJ/mol, or 22% of ωB97M-V's.", "the_same_in_plane_waves": {"rev-vdW-DF2": 90.7, "r²SCAN+rVV10": 91.0, "optB88-vdW": 90.9, "RPBE": 100.4}, "PBE0-D3(BJ)_entropy_at_298_K_and_1_bar_J_per_mol_K": -14}, "in_PBE0-D3(BJ)": {"imaginary_wavenumber_cm⁻¹": 631, "breaking": [{"bond": "C–H", "length_Å": 1.731, "PBE0_order": 0.26}, {"bond": "Al–C", "length_Å": 2.078, "PBE0_order": 0.47}], "forming": [{"bond": "Al–H", "length_Å": 1.661, "PBE0_order": 0.53}], "atoms_Å": "Al 0.000 0.000 0.000; C 0.885 -0.671 -1.616; H 1.439 -1.580 -1.359; H 1.639 0.061 -1.934; C -0.070 -0.956 -2.778; H -0.791 -1.713 -2.447; C -0.858 0.286 -3.170; H -0.182 1.094 -3.468; H -1.473 0.653 -2.343; H -1.527 0.085 -4.010; C 0.677 -1.517 -3.980; H 1.401 -0.787 -4.356; H 1.226 -2.423 -3.715; H -0.005 -1.762 -4.798; C -0.168 2.066 0.145; H 0.267 2.519 -0.738; H -1.214 2.277 0.338; C 0.675 1.818 1.251; H 1.033 0.125 1.295; C 2.127 2.176 1.145; H 2.518 1.977 0.148; H 2.732 1.647 1.880; H 2.213 3.252 1.329; C 0.085 1.817 2.627; H -0.021 2.861 2.940; H -0.904 1.360 2.637; H 0.725 1.303 3.343; Cl -1.822 -0.871 0.695"}}, "forward_rate_at_300_°C": {"log10_per_s_in_100_Pa_of_N2": {"ωB97M-V": 2.3, "PBE0-D3(BJ)": 3.0, "r²SCAN-D4": 4.2, "ωB97M(2)": 2.0, "CCSD(T)": 1.9}, "in_ωB97M-V": {"at_high_pressure": {"log10_per_s": 2.3, "Arrhenius_energy_kJ_per_mol": 120, "log10_of_the_prefactor_per_s": 13.2}, "log10_of_the_share_of_10_Pa_of_this_reactant_that_this_step_alone_would_split_at_equilibrium": 0.0}}}, {"reaction": "Al(CH3CH(CH2)CH3)2Cl → Al(CH3CH(CH2)CH3)(CH3)Cl + CH3CHCH2", "how": "C moves from C to Al through a ring of 4 atoms, and the bond between that Al and C breaks", "products_less_the_molecule": {"enthalpy_at_298_K_kJ_per_mol": {"ωB97M-V": 80.0, "PBE0-D3(BJ)": 89.9, "r²SCAN-D4": 79.1, "ωB97M(2)": 81.7, "CCSD(T)": 77.7, "ωB97M-V in PySCF": 80.7}, "agreement": "They agree on its sign, and span 12 kJ/mol, or 15% of ωB97M-V's.", "the_same_in_plane_waves": {"rev-vdW-DF2": 74.6, "r²SCAN+rVV10": 81.7, "optB88-vdW": 72.6, "RPBE": 38.2}, "PBE0-D3(BJ)_entropy_at_298_K_and_1_bar_J_per_mol_K": 200}, "saddle": {"notes": "It's the lowest of 32 tries with the learned potential, refined in PBE0-D3(BJ). Only the potential's own saddle, which lies close by, was followed downhill to both sides.", "over_the_molecule": {"enthalpy_at_298_K_kJ_per_mol": {"ωB97M-V": 149.1, "PBE0-D3(BJ)": 142.7, "r²SCAN-D4": 125.9, "ωB97M(2)": 155.1, "CCSD(T)": 153.2, "ωB97M-V in PySCF": 149.0}, "agreement": "They agree on its sign, and span 29 kJ/mol, or 20% of ωB97M-V's.", "the_same_in_plane_waves": {"rev-vdW-DF2": 129.4, "r²SCAN+rVV10": 125.3, "optB88-vdW": 128.3, "RPBE": 134.7}, "PBE0-D3(BJ)_entropy_at_298_K_and_1_bar_J_per_mol_K": -12}, "in_PBE0-D3(BJ)": {"imaginary_wavenumber_cm⁻¹": 449, "breaking": [{"bond": "C–C", "length_Å": 2.144, "PBE0_order": 0.43}, {"bond": "Al–C", "length_Å": 2.007, "PBE0_order": 0.49}], "forming": [{"bond": "Al–C", "length_Å": 2.115, "PBE0_order": 0.4}], "atoms_Å": "Al 0.000 0.000 0.000; C 1.609 -0.477 -1.100; H 2.012 -1.416 -0.737; H 2.320 0.340 -1.176; C 0.625 -0.563 -2.138; H 0.260 -1.559 -2.359; C -1.367 0.035 -1.614; H -1.465 1.072 -1.932; H -2.067 -0.149 -0.782; H -1.696 -0.633 -2.403; C 0.705 0.363 -3.308; H 0.902 1.386 -2.987; H 1.558 0.040 -3.913; H -0.185 0.349 -3.933; C -0.142 1.804 0.747; H 0.366 2.509 0.073; H -1.200 2.096 0.737; C 0.424 1.960 2.160; H -0.124 1.278 2.821; C 1.894 1.566 2.213; H 2.043 0.522 1.925; H 2.305 1.692 3.217; H 2.484 2.187 1.531; C 0.230 3.376 2.685; H 0.773 4.093 2.062; H -0.824 3.659 2.674; H 0.598 3.479 3.710; Cl -0.580 -1.673 1.202"}}, "forward_rate_at_300_°C": {"log10_per_s_in_100_Pa_of_N2": {"ωB97M-V": -0.9, "PBE0-D3(BJ)": -0.4, "r²SCAN-D4": 1.2, "ωB97M(2)": -1.5, "CCSD(T)": -1.3}, "in_ωB97M-V": {"at_high_pressure": {"log10_per_s": -0.9, "Arrhenius_energy_kJ_per_mol": 157, "log10_of_the_prefactor_per_s": 13.4}, "log10_of_the_share_of_10_Pa_of_this_reactant_that_this_step_alone_would_split_at_equilibrium": 0.0}}}, {"reaction": "Al(CH3CH(CH2)CH3)2Cl → Al(CH3CH(CH2)CH3)Cl + CH3CH(CH2)CH3", "how": "a ligand leaves the metal", "products_less_the_molecule": {"enthalpy_at_298_K_kJ_per_mol": {"ωB97M-V": 339.0, "PBE0-D3(BJ)": 311.5, "r²SCAN-D4": 299.3, "ωB97M(2)": 335.6, "CCSD(T)": 330.1, "ωB97M-V in PySCF": 338.6}, "agreement": "They agree on its sign, and span 40 kJ/mol, or 12% of ωB97M-V's.", "the_same_in_plane_waves": {"rev-vdW-DF2": 304.4, "r²SCAN+rVV10": 299.9, "optB88-vdW": 305.1, "RPBE": 269.2}, "PBE0-D3(BJ)_entropy_at_298_K_and_1_bar_J_per_mol_K": 199}, "ceiling_on_the_forward_rate_at_300_°C": {"log10_per_s_in_100_Pa_of_N2": {"ωB97M-V": -10.4, "PBE0-D3(BJ)": -7.9, "r²SCAN-D4": -6.8, "ωB97M(2)": -10.1, "CCSD(T)": -9.6}, "in_ωB97M-V": {"at_high_pressure": {"log10_per_s": -10.4, "Arrhenius_energy_kJ_per_mol": 342, "log10_of_the_prefactor_per_s": 20.8}, "log10_of_the_share_of_10_Pa_of_this_reactant_that_this_step_alone_would_split_at_equilibrium": -8.1}}}, {"reaction": "Al(CH3CH(CH2)CH3)2Cl → Al(CH3CH(CH2)CH3)(CH3CHCH2)Cl + CH3", "how": "a covalent bond breaks", "products_less_the_molecule": {"enthalpy_at_298_K_kJ_per_mol": {"ωB97M-V": 326.3, "PBE0-D3(BJ)": 310.0, "r²SCAN-D4": 284.7, "ωB97M(2)": 333.6, "CCSD(T)": 325.6, "ωB97M-V in PySCF": 326.4}, "agreement": "They agree on its sign, and span 49 kJ/mol, or 15% of ωB97M-V's.", "the_same_in_plane_waves": {"rev-vdW-DF2": 306.5, "r²SCAN+rVV10": 285.6, "optB88-vdW": 300.9, "RPBE": 273.5}, "PBE0-D3(BJ)_entropy_at_298_K_and_1_bar_J_per_mol_K": 172}, "ceiling_on_the_forward_rate_at_300_°C": {"log10_per_s_in_100_Pa_of_N2": {"ωB97M-V": -10.5, "PBE0-D3(BJ)": -9.0, "r²SCAN-D4": -6.7, "ωB97M(2)": -11.2, "CCSD(T)": -10.4}, "in_ωB97M-V": {"at_high_pressure": {"log10_per_s": -10.5, "Arrhenius_energy_kJ_per_mol": 330, "log10_of_the_prefactor_per_s": 19.6}, "log10_of_the_share_of_10_Pa_of_this_reactant_that_this_step_alone_would_split_at_equilibrium": -8.2}}}, {"reaction": "Al(CH3CH(CH2)CH3)2Cl → Al(CH3CH(CH2)CH3)2 + Cl", "how": "a ligand leaves the metal", "products_less_the_molecule": {"enthalpy_at_298_K_kJ_per_mol": {"ωB97M-V": 525.4, "PBE0-D3(BJ)": 502.5, "r²SCAN-D4": 507.3, "ωB97M(2)": 516.0, "CCSD(T)": 509.6, "ωB97M-V in PySCF": 525.5}, "agreement": "They agree on its sign, and span 23 kJ/mol, or 4% of ωB97M-V's.", "the_same_in_plane_waves": {"rev-vdW-DF2": 497.2, "r²SCAN+rVV10": 508.3, "optB88-vdW": 495.0, "RPBE": 477.5}, "spin–orbit_shift_within_those_kJ_per_mol (only degenerate radicals' and atoms' first-order lowering)": -3.7, "PBE0-D3(BJ)_entropy_at_298_K_and_1_bar_J_per_mol_K": 131}, "ceiling_on_the_forward_rate_at_300_°C": {"log10_per_s_in_100_Pa_of_N2": {"ωB97M-V": -31.1, "PBE0-D3(BJ)": -29.0, "r²SCAN-D4": -29.4, "ωB97M(2)": -30.2, "CCSD(T)": -29.6}, "in_ωB97M-V": {"at_high_pressure": {"log10_per_s": -31.1, "Arrhenius_energy_kJ_per_mol": 526, "log10_of_the_prefactor_per_s": 16.9}, "log10_of_the_share_of_10_Pa_of_this_reactant_that_this_step_alone_would_split_at_equilibrium": -18.4}}}, {"reaction": "Al(CH3CH(CH2)CH3)2Cl → AlCl + CH3CH(CH3)CH2CH2CH(CH3)CH3", "how": "an elimination", "products_less_the_molecule": {"enthalpy_at_298_K_kJ_per_mol": {"ωB97M-V": 86.7, "PBE0-D3(BJ)": 98.2, "r²SCAN-D4": 113.3, "ωB97M(2)": 85.3, "CCSD(T)": 87.9, "ωB97M-V in PySCF": 87.0}, "agreement": "They agree on its sign, and span 28 kJ/mol, or 32% of ωB97M-V's.", "the_same_in_plane_waves": {"rev-vdW-DF2": 77.2, "r²SCAN+rVV10": 112.7, "optB88-vdW": 82.2, "RPBE": 70.5}, "PBE0-D3(BJ)_entropy_at_298_K_and_1_bar_J_per_mol_K": 140}, "saddle": "In 24 tries the learned potential found no saddle that joins these, which doesn't show that there is none. It has no rate."}], "these_channels_together": {"conditions": "10 Pa of the vapour in 100 Pa of N2. In ωB97M-V at 300 °C the fastest is Al(CH3CH(CH2)CH3)2Cl → AlH(CH3CH(CH2)CH3)Cl + CH3C(CH2)CH3, which has the rate of its saddle. It's for single molecules, with no oligomer counted.", "fastest_of_them_at_300_°C": "the same in every method", "log10_of_the_forward_rate_per_s": {"100 °C": {"ωB97M-V": -3.5, "PBE0-D3(BJ)": -2.4, "r²SCAN-D4": -0.6, "ωB97M(2)": -4.0, "CCSD(T)": -4.0}, "200 °C": {"ωB97M-V": 0.0, "PBE0-D3(BJ)": 0.9, "r²SCAN-D4": 2.3, "ωB97M(2)": -0.4, "CCSD(T)": -0.4}, "300 °C": {"ωB97M-V": 2.3, "PBE0-D3(BJ)": 3.0, "r²SCAN-D4": 4.2, "ωB97M(2)": 2.0, "CCSD(T)": 1.9}, "400 °C": {"ωB97M-V": 3.9, "PBE0-D3(BJ)": 4.5, "r²SCAN-D4": 5.5, "ωB97M(2)": 3.6, "CCSD(T)": 3.6}}, "spread_across_methods_in_powers_of_ten": {"100 °C": 3.4, "200 °C": 2.7, "300 °C": 2.2, "400 °C": 1.9}, "°C_at_which_the_forward_rate_reaches_0.01_per_s": {"ωB97M-V": 135, "PBE0-D3(BJ)": 110, "r²SCAN-D4": 65, "ωB97M(2)": 150, "CCSD(T)": 150}, "°C_at_which_Al(CH3CH(CH2)CH3)2Cl → AlH(CH3CH(CH2)CH3)Cl + CH3C(CH2)CH3_alone_would_split_1%_of_10_Pa_of_its_reactant_at_equilibrium": {"ωB97M-V": 60, "PBE0-D3(BJ)": 85, "r²SCAN-D4": 60, "ωB97M(2)": 60, "CCSD(T)": 50}}, "species": [{"species": "Al(CH3CH(CH2)CH3)2Cl", "spin_in_ωB97M-V": "singlet", "in_PBE0-D3(BJ)": {"ligands": [{"ligand": "CH3CH(CH2)CH3", "count": 2, "distances_Å": {"Al–C": [1.952]}, "summed_bond_order": 0.82, "intrinsic_charge_e": -0.34}, {"ligand": "Cl", "count": 1, "distances_Å": {"Al–Cl": [2.122]}, "summed_bond_order": 0.92, "intrinsic_charge_e": -0.39}], "centre's_charge_e": {"intrinsic": 1.07, "Bader": 2.29}, "dipole_moment_D": 1.91, "highest_filled_level_eV": -7.25, "orbital_gap_eV": 6.62, "zero_point_energy_kJ_per_mol": 640.1, "entropy_at_298_K_J_per_mol_K": 501, "atoms_Å": "Al 0.000 0.000 0.000; C 0.614 -0.223 -1.840; H 0.991 0.742 -2.203; H -0.254 -0.452 -2.472; C 1.690 -1.297 -2.024; H 1.279 -2.254 -1.683; C 2.085 -1.449 -3.487; H 2.512 -0.516 -3.868; H 1.220 -1.694 -4.106; H 2.831 -2.237 -3.621; C 2.910 -0.988 -1.168; H 3.331 -0.012 -1.431; H 2.661 -0.971 -0.101; H 3.695 -1.735 -1.299; C -0.483 1.658 0.912; H -0.120 2.508 0.319; H -1.576 1.755 0.928; C 0.072 1.754 2.336; H -0.346 0.926 2.920; C 1.586 1.599 2.334; H 1.893 0.623 1.941; H 2.003 1.679 3.340; H 2.054 2.372 1.716; C -0.334 3.057 3.011; H 0.071 3.914 2.465; H -1.420 3.165 3.037; H 0.036 3.109 4.038; Cl -0.217 -1.779 1.136"}}, {"species": "Al(CH3CH(CH2)CH3)Cl", "spin_in_ωB97M-V": "doublet", "in_PBE0-D3(BJ)": {"ligands": [{"ligand": "CH3CH(CH2)CH3", "count": 1, "distances_Å": {"Al–C": [1.984]}, "summed_bond_order": 0.86, "intrinsic_charge_e": -0.29}, {"ligand": "Cl", "count": 1, "distances_Å": {"Al–Cl": [2.126]}, "summed_bond_order": 0.99, "intrinsic_charge_e": -0.38}], "centre's_charge_e": {"intrinsic": 0.67, "Bader": 1.51}, "atoms_Å": "Al 0.000 0.000 0.000; C 0.804 -0.651 -1.693; H 1.593 0.074 -1.931; H 1.317 -1.583 -1.426; C -0.143 -0.852 -2.869; H 0.446 -1.210 -3.724; C -1.191 -1.910 -2.559; H -1.828 -1.587 -1.727; H -1.841 -2.093 -3.417; H -0.730 -2.859 -2.276; C -0.798 0.457 -3.280; H -1.439 0.327 -4.154; H -1.426 0.844 -2.468; H -0.053 1.220 -3.517; Cl 1.400 0.262 1.579"}}, {"species": "CH3CH(CH2)CH3", "spin_in_ωB97M-V": "doublet", "in_PBE0-D3(BJ)": {"bond_lengths_Å": {"C–H": [1.08, 1.09, 1.1], "C–C": [1.48, 1.52]}, "atoms_Å": "C 0.000 0.000 0.000; H -0.539 0.512 0.787; H -0.554 -0.681 -0.634; C 1.479 0.079 -0.081; H 1.898 -0.704 0.575; C 1.981 -0.205 -1.493; H 1.623 0.559 -2.188; H 3.072 -0.210 -1.528; H 1.628 -1.175 -1.850; C 1.999 1.418 0.432; H 3.091 1.441 0.431; H 1.659 1.609 1.452; H 1.643 2.235 -0.199"}}, {"species": "Al(CH3CH(CH2)CH3)2", "spin_in_ωB97M-V": "doublet", "in_PBE0-D3(BJ)": {"ligands": [{"ligand": "CH3CH(CH2)CH3", "count": 2, "distances_Å": {"Al–C": [1.987]}, "summed_bond_order": 0.85, "intrinsic_charge_e": -0.34}], "centre's_charge_e": {"intrinsic": 0.68, "Bader": 1.47}, "atoms_Å": "Al 0.000 0.000 0.000; C -1.522 0.877 0.929; H -2.450 0.508 0.472; H -1.537 0.475 1.952; C -1.544 2.407 0.959; H -0.649 2.756 1.487; C -2.757 2.932 1.717; H -2.780 2.548 2.739; H -3.681 2.617 1.224; H -2.758 4.024 1.765; C -1.507 2.980 -0.450; H -2.370 2.636 -1.027; H -1.528 4.072 -0.442; H -0.604 2.674 -0.987; C 1.762 0.878 -0.270; H 1.786 1.211 -1.318; H 2.534 0.098 -0.211; C 2.132 2.033 0.662; H 1.390 2.830 0.537; C 2.097 1.590 2.118; H 2.362 2.405 2.794; H 2.807 0.774 2.287; H 1.104 1.233 2.408; C 3.496 2.616 0.315; H 3.748 3.461 0.961; H 4.276 1.858 0.433; H 3.524 2.961 -0.721"}}, {"species": "Cl", "spin_in_ωB97M-V": "doublet"}, {"species": "Al(CH3CH(CH2)CH3)(CH3CHCH2)Cl", "spin_in_ωB97M-V": "doublet", "in_PBE0-D3(BJ)": {"ligands": [{"ligand": "CH3CH(CH2)CH3", "count": 1, "distances_Å": {"Al–C": [1.951]}, "summed_bond_order": 0.82, "intrinsic_charge_e": -0.34}, {"ligand": "CH3CHCH2", "count": 1, "distances_Å": {"Al–C": [2.033, 2.151]}, "summed_bond_order": 0.98, "intrinsic_charge_e": -0.28}, {"ligand": "Cl", "count": 1, "distances_Å": {"Al–Cl": [2.12]}, "summed_bond_order": 0.92, "intrinsic_charge_e": -0.39}], "centre's_charge_e": {"intrinsic": 1.01, "Bader": 2.27}, "atoms_Å": "Al 0.000 0.000 0.000; C 0.032 1.781 0.794; H 0.800 2.381 0.288; H -0.920 2.281 0.579; C 0.293 1.787 2.304; H -0.505 1.214 2.790; C 1.615 1.108 2.633; H 1.625 0.064 2.304; H 1.812 1.112 3.707; H 2.445 1.621 2.139; C 0.263 3.202 2.867; H 1.053 3.810 2.417; H -0.691 3.689 2.657; H 0.414 3.206 3.949; C 0.623 -0.433 -1.887; H 0.704 0.445 -2.521; H 0.032 -1.249 -2.289; C 1.736 -0.749 -1.025; H 1.843 -1.783 -0.707; C 2.951 0.117 -0.953; H 2.699 1.174 -1.068; H 3.487 -0.002 -0.010; H 3.648 -0.133 -1.763; Cl -1.103 -1.551 0.934"}}, {"species": "CH3", "spin_in_ωB97M-V": "doublet", "in_PBE0-D3(BJ)": {"bond_lengths_Å": {"C–H": [1.08]}, "atoms_Å": "C 0.000 0.000 0.000; H 0.208 0.568 0.894; H -0.318 -1.029 0.076; H 0.110 0.460 -0.970"}}, {"species": "AlH(CH3CH(CH2)CH3)Cl", "spin_in_ωB97M-V": "singlet", "in_PBE0-D3(BJ)": {"ligands": [{"ligand": "CH3CH(CH2)CH3", "count": 1, "distances_Å": {"Al–C": [1.947]}, "summed_bond_order": 0.83, "intrinsic_charge_e": -0.34}, {"ligand": "Cl", "count": 1, "distances_Å": {"Al–Cl": [2.109]}, "summed_bond_order": 0.95, "intrinsic_charge_e": -0.39}, {"ligand": "H", "count": 1, "distances_Å": {"Al–H": [1.579]}, "summed_bond_order": 0.89, "intrinsic_charge_e": -0.23}], "centre's_charge_e": {"intrinsic": 0.96, "Bader": 2.28}, "atoms_Å": "Al 0.000 0.000 0.000; C 0.834 -1.101 1.372; H 0.103 -1.237 2.181; H 0.997 -2.106 0.961; C 2.147 -0.554 1.938; H 1.953 0.442 2.351; C 3.186 -0.404 0.836; H 2.855 0.297 0.061; H 4.133 -0.024 1.225; H 3.384 -1.367 0.358; C 2.679 -1.433 3.061; H 1.951 -1.526 3.869; H 2.895 -2.440 2.691; H 3.602 -1.027 3.483; Cl 0.174 2.095 0.172; H -0.844 -0.523 -1.227"}}, {"species": "CH3C(CH2)CH3", "spin_in_ωB97M-V": "singlet", "in_PBE0-D3(BJ)": {"bond_lengths_Å": {"C–H": [1.08, 1.09], "C–C": [1.33, 1.5]}, "atoms_Å": "C 0.000 0.000 0.000; H -0.482 0.463 -0.853; H 0.556 0.648 0.667; C -0.087 -1.308 0.218; C 0.572 -1.965 1.389; H 1.279 -2.731 1.056; H -0.168 -2.475 2.014; H 1.108 -1.246 2.008; C -0.849 -2.218 -0.691; H -1.301 -1.676 -1.521; H -1.642 -2.738 -0.144; H -0.194 -2.993 -1.101"}}, {"species": "Al(CH3CH(CH2)CH3)(CH3)Cl", "spin_in_ωB97M-V": "singlet", "in_PBE0-D3(BJ)": {"ligands": [{"ligand": "CH3CH(CH2)CH3", "count": 1, "distances_Å": {"Al–C": [1.952]}, "summed_bond_order": 0.81, "intrinsic_charge_e": -0.34}, {"ligand": "CH3", "count": 1, "distances_Å": {"Al–C": [1.942]}, "summed_bond_order": 0.83, "intrinsic_charge_e": -0.37}, {"ligand": "Cl", "count": 1, "distances_Å": {"Al–Cl": [2.119]}, "summed_bond_order": 0.93, "intrinsic_charge_e": -0.39}], "centre's_charge_e": {"intrinsic": 1.1, "Bader": 2.31}, "atoms_Å": "Al 0.000 0.000 0.000; C 0.512 -1.877 -0.150; H 0.315 -2.219 -1.175; H 1.597 -1.968 -0.012; C -0.218 -2.787 0.842; H 0.039 -2.460 1.856; C -1.726 -2.651 0.683; H -2.033 -2.913 -0.334; H -2.268 -3.301 1.373; H -2.064 -1.627 0.884; C 0.208 -4.240 0.693; H -0.040 -4.612 -0.305; H -0.291 -4.882 1.423; H 1.286 -4.350 0.830; C -0.427 1.235 -1.436; H 0.211 2.121 -1.393; H -1.458 1.590 -1.338; H -0.320 0.784 -2.425; Cl -0.096 0.779 1.968"}}, {"species": "CH3CHCH2", "spin_in_ωB97M-V": "singlet", "in_PBE0-D3(BJ)": {"bond_lengths_Å": {"C–H": [1.08, 1.09], "C–C": [1.32, 1.49]}, "atoms_Å": "C 0.000 0.000 0.000; H 0.525 0.502 0.806; H -0.525 0.626 -0.711; C 0.003 -1.321 -0.107; H -0.538 -1.779 -0.932; C 0.697 -2.253 0.824; H 1.432 -2.864 0.292; H 1.212 -1.713 1.619; H -0.012 -2.948 1.284"}}, {"species": "AlCl", "spin_in_ωB97M-V": "singlet", "in_PBE0-D3(BJ)": {"ligands": [{"ligand": "Cl", "count": 1, "distances_Å": {"Al–Cl": [2.147]}, "summed_bond_order": 1.04, "intrinsic_charge_e": -0.4}], "centre's_charge_e": {"intrinsic": 0.4, "Bader": 0.85}, "atoms_Å": "Al 0.000 0.000 0.000; Cl 1.008 1.030 1.591"}}, {"species": "CH3CH(CH3)CH2CH2CH(CH3)CH3", "spin_in_ωB97M-V": "singlet", "in_PBE0-D3(BJ)": {"bond_lengths_Å": {"C–H": [1.09, 1.1], "C–C": [1.52, 1.53]}, "atoms_Å": "C 0.000 0.000 0.000; H -0.055 -0.863 0.671; H 0.755 -0.214 -0.757; H -0.963 0.086 -0.508; C 0.318 1.265 0.784; H 0.407 2.093 0.069; C -0.813 1.594 1.746; H -0.942 0.790 2.478; H -1.762 1.716 1.219; H -0.613 2.515 2.297; C 1.642 1.159 1.534; H 1.781 2.072 2.126; H 1.565 0.339 2.257; C 2.859 0.962 0.646; H 2.825 -0.025 0.172; H 2.822 1.692 -0.171; C 4.199 1.105 1.363; H 4.222 2.099 1.827; C 5.345 1.024 0.366; H 6.311 1.167 0.857; H 5.364 0.044 -0.120; H 5.248 1.780 -0.415; C 4.374 0.068 2.462; H 4.313 -0.944 2.049; H 3.611 0.158 3.237; H 5.349 0.170 2.944"}}], "relaxed_again_in_plane_waves": {"method": "From the same search, relaxed in rev-vdW-DF2 with the spin held, and with vibrations by finite differences. Its entropy is harmonic, at 1 bar, with softer modes raised to 50 cm⁻¹.", "species": [{"species": "Al(CH3CH(CH2)CH3)2Cl", "in_rev-vdW-DF2": {"spin": "singlet", "entropy_at_298_K_J_per_mol_K": 522, "wavenumbers_cm⁻¹_(imaginary_as_negative)": "21 32 46 57 78 85 163 200 201 236 239 256 265 281 340 374 384 397 415 480 590 635 658 695 800 805 898 899 930 932 937 938 988 994 1049 1058 1144 1146 1160 1161 1184 1188 1305 1308 1309 1312 1348 1350 1367 1368 1387 1389 1430 1432 1441 1442 1450 1451 1455 1456 2888 2890 2899 2908 2915 2917 2928 2930 2931 2940 2973 2975 2990 2992 3000 3001 3003 3004"}}]}, "run_times": ["search over shapes, conformers and spins, with the learned potential OrbMol-v2, 3 runs (26 to 28 atoms): 85 to 249 s each on 16 vCPUs (AMD EPYC).", "rev-vdW-DF2 relaxations and vibrations in plane waves, in our DFT code (28 atoms): 2,611 s on 16 vCPUs (AMD EPYC).", "single points in four functionals in plane waves, in our DFT code, 7 runs (19 to 28 atoms): 108 to 172 s each on 16 vCPUs (AMD EPYC).", "PBE0-D3(BJ) relaxations and vibrations, in our DFT code (28 atoms): 138 s on 16 vCPUs (AMD EPYC).", "single points in four functionals, with PBE0's charges and bond orders, in our DFT code, 3 runs (28 atoms): 70 to 148 s each on 16 vCPUs (AMD EPYC).", "survey of the ways to fall apart, with the learned potential OrbMol-v2 (28 atoms): 63 s on 16 vCPUs (AMD EPYC).", "CCSD(T) in a triple-zeta basis, and MP2 in a quadruple-zeta one, in our DFT code, 4 runs (24 to 28 atoms): 33 to 57 s each on one H200.", "search over shapes, conformers and spins, with the learned potential OrbMol-v2, 9 runs (2 to 24 atoms): 15 to 107 s each on 4 vCPUs (AMD EPYC, Intel Xeon).", "PBE0-D3(BJ) relaxations and vibrations, in our DFT code, 6 runs (15 to 27 atoms): 87 to 541 s each on 8 vCPUs (AMD EPYC).", "single points in four functionals, with PBE0's charges and bond orders, in our DFT code, 6 runs (15 to 27 atoms): 49 to 200 s each on 8 vCPUs (AMD EPYC).", "CCSD(T) in a triple-zeta basis, and MP2 in a quadruple-zeta one, in our DFT code, 3 runs (15 to 19 atoms): 84 to 414 s each on 16 vCPUs (AMD EPYC).", "single points in four functionals in plane waves, in our DFT code, 9 runs (1 to 24 atoms): 65 to 345 s each on 8 vCPUs (AMD EPYC).", "PBE0-D3(BJ) relaxations and vibrations, in our DFT code, 6 runs (1 to 13 atoms): 5 to 33 s each on 4 vCPUs (AMD EPYC).", "single points in four functionals, with PBE0's charges and bond orders, in our DFT code, 6 runs (1 to 13 atoms): 4 to 28 s each on 4 vCPUs (AMD EPYC).", "CCSD(T) in a triple-zeta basis, and MP2 in a quadruple-zeta one, in our DFT code, 3 runs (9 to 13 atoms): 7 to 86 s each on 8 vCPUs (AMD EPYC).", "CCSD(T) in a triple-zeta basis, and MP2 in a quadruple-zeta one, in our DFT code (27 atoms): 54 s on one H100.", "single points in four functionals in plane waves, in our DFT code, in which at least one calculation stopped for want of memory, 3 runs (19 to 27 atoms): 64 to 108 s each on 8 vCPUs (AMD EPYC).", "CCSD(T) in a triple-zeta basis, and MP2 in a quadruple-zeta one, in our DFT code, 3 runs (1 to 4 atoms): 3 to 7 s each on 4 vCPUs (AMD EPYC).", "search for a saddle point, with the learned potential OrbMol-v2, 6 runs (28 atoms): 340 to 700 s each on 16 vCPUs (AMD EPYC, Intel Xeon).", "PBE0-D3(BJ) saddle search and vibrations, in our DFT code, 2 runs (28 atoms): 109 to 127 s each on 16 vCPUs (AMD EPYC).", "CCSD(T) in a triple-zeta basis, and MP2 in a quadruple-zeta one, in our DFT code (26 atoms): 231 s on 32 vCPUs (AMD EPYC)."]}